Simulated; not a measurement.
{"formula": "Ca3Pb", "space_group": "Pm-3m", "property": "electron–phonon coupling and superconductivity", "method": {"name": "An attempt at harmonic phonons and their coupling to the electrons by linear response in PBEsol, with spin–orbit coupling", "program": "dft", "known_error": "In our tests on 11 heavy superconductors it gave 0.4 to 3.4 times the measured transition temperatures, and typically 0.8 times."}, "notes": ["The second relaxation has no spin–orbit coupling.", "It's in PBEsol since we don't run r²SCAN's linear response with spin–orbit coupling."], "caution": "The crystal's structure or ground state is in some doubt; see the notes after the results.", "structure": {"cell": {"a": 5.04}, "sites": [["Ca", "3c", 0, 0.5, 0.5], ["Pb", "1a", 0, 0, 0]], "relaxed_in": "r²SCAN", "starting_structure": "a calculated one from the Materials Project"}, "values": {"electron_phonon_coupling_lambda": null, "superconducting_temperature_K": null}, "ground_state": {"method": "r²SCAN", "program": "dft", "energy_above_hull_meV_per_atom": 53, "magnetic_order": "none"}, "notes_on_the_results": {"notes": ["No value is given. In PBEsol it has an imaginary harmonic phonon, of 6.3i meV at q = (0.5, 0.5, 0.5) in the reciprocal axes of the cell that is given. The crystal may distort, or be held by its atoms' own motion, or the functional may be wrong. Over the three modes of that frequency, Ca has 100% of the atoms' mean square displacement. Of the mean square motion between Ca and its nearest neighbours (Ca and Pb), 10% is along the bonds and the rest across them. There were 2 runs, in which the phonons' mesh, the k-points and the Fermi surface's mesh stood for supercells of the following widths. At 15, 45 and 100 Å, some phonons came out imaginary between the calculated wavevectors. At 17, 35 and 121 Å, a calculated phonon was imaginary, at 6.3i meV. For the linear response, the crystal was first relaxed again in PBEsol, where its volume is 2.8% smaller.", "The remaining notes are on the crystal's structure and ground state.", "Only estimates put some other structures of this formula higher, so one may still be lower. They rest partly on a stored DFT result in the DFT code's r²SCAN+rVV10, shifted by a fit to the scale of the DFT code's r²SCAN, and partly on a structure that a learned potential relaxed, and DFT didn't.", "The ground state's bands, in r²SCAN, touch or overlap only slightly, and that functional can close a real gap.", "Spin–orbit coupling takes the ground state's density of states at the Fermi level from 0.07 to 0.02 per eV per atom."]}, "run_times": {"this_property": ["PBEsol single point (4 atoms, 5×5×5 k-mesh): 5 s on 4 vCPUs (Intel Xeon).", "PBEsol relaxation, 2 runs (4 atoms, 4 steps): 8 s (500 k-points) and 16 s (13×13×13 k-mesh) on 4 vCPUs (Intel Xeon).", "PBEsol+SOC DFPT electron–phonon coupling with its ground state, Boltzmann resistivity and Eliashberg equations, completed despite an imaginary phonon (4 atoms, 9×9×9 k-mesh, 3×3×3 q-mesh, 20×20×20 fine k- and q-mesh): 18 min on 60 vCPUs (Intel Xeon).", "PBEsol+SOC DFPT electron–phonon coupling with its ground state, Boltzmann resistivity and Eliashberg equations, stopped early after an imaginary phonon (4 atoms, 256 k-points, 32-point q-mesh): 86 s on 60 vCPUs (Intel Xeon).", "Together these used 20 vCPU-hours."]}}